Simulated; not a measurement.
{"formula": "LaB6", "space_group": "Pm-3m", "property": "the elastic constants, and the bulk, shear and Young's moduli", "method": {"name": "small strains, starting from the crystal as relaxed in LAK", "program": "VASP 6.6.1", "run_in": "LAK", "as_run": ["VASP strained the relaxed crystal, in LAK."], "in_general": "The cell is strained slightly along each independent direction, its atoms are relaxed, and the elastic constants are read from the stresses, in the ground state's own method and magnetic order. The moduli are Hill's means for a dense polycrystal at 0 K. They say how a perfect crystal gives at first, and nothing of when it yields or breaks. Our DFT code, VASP or ABINIT gives the forces and stresses, and our own scripts fit the constants to them. Outside our DFT code they also relax the atoms, and they correct VASP's stress for its cutoff."}, "notes": ["VASP strained the relaxed crystal, in LAK."], "values": {"bulk_modulus_in_GPa": 178, "shear_modulus_in_GPa": 136, "Young's_modulus_in_GPa": 326}, "structure": {"cell": {"a": 4.17}, "sites": [["La", "1a", 0, 0, 0], ["B", "6f", 0.2004, 0.5, 0.5]], "relaxed_in": "LAK", "starting_structure": "a measured one from the Crystallography Open Database"}, "notes_on_the_results": {"notes": ["Elastic constants in GPa (atoms relaxed under strains of about 2%): C₁₁ = 486, C₁₂ = 23.9, C₄₄ = 94.5.", "A polycrystal, by Hill's mean: bulk modulus 178 GPa, shear modulus 136 GPa, Young's modulus 326 GPa, Poisson's ratio 0.19."]}, "run_times": {"this_calculation": ["The learned potential PET-OMat, finite-difference Hessian to precondition DFT's relaxation, 2 runs (7 atoms): 5 s each on 4 vCPUs (AMD EPYC).", "VASP, LAK relaxation in a fixed cell for the elastic constants, 2 runs (7 atoms, 16×16×16 k-mesh, 3 steps): 6.4 to 7.9 min each on 16 vCPUs (AMD EPYC).", "Together these used 3.8 vCPU-hours."]}}